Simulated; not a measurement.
{"formula": "GdScO3", "space_group": "Pnma", "property": "relaxed structure and ground state", "method": {"name": "optB88-vdW", "program": "VASP 6.6.1", "in_general": "The crystal is relaxed with density functional theory in VASP, a plane-wave PAW code, using optB88-vdW, a nonlocal van der Waals functional, with spin. DFT starts from a learned potential's guess (PET-MAD or PET-OMat) where that lies near the starting structure, and from the starting structure too where the guess goes far. A few collinear magnetic orders are tried wherever a moment survives, and the relaxation keeps the starting symmetry unless such an order lowers it. All this is at 0 K, for perfectly ordered crystals, without zero-point energy, spin–orbit coupling or a Hubbard U. VASP gives the energies, forces and stresses, and our own optimiser moves the atoms and the cell, with the stress corrected for the finite cutoff."}, "structure": {"cell": {"a": 5.768, "b": 7.959, "c": 5.493}, "sites": [["Gd", "4c", 0.0608, 0.25, 0.4823], ["Sc", "4a", 0, 0, 0], ["O", "4c", 0.4499, 0.25, 0.6221], ["O", "8d", 0.1952, 0.5636, 0.6925]], "relaxed_in": "optB88-vdW", "starting_structure": "a measured one from the Crystallography Open Database", "before_relaxation": {"space_group": "Pnma", "cell": {"a": 5.742, "b": 7.926, "c": 5.482}, "sites": [["Gd", "4c", 0.0594, 0.25, 0.4839], ["Sc", "4a", 0, 0, 0], ["O", "4c", 0.4494, 0.25, 0.6201], ["O", "8d", 0.1956, 0.5623, 0.6927]]}}, "values": {"volume_Å3_per_atom": 12.61, "density_g_per_cm3": 6.59, "formation_energy_eV_per_atom": -3.821, "band_gap_eV": 3.21, "least_direct_gap_eV": 3.21, "magnetic_order": "antiferromagnetic", "net_spin_moment_μB_per_formula_unit": 0.0, "largest_atomic_spin_moment_μB": 6.79}, "measured": ["Measured at an unlisted temperature: a = 5.742 Å, b = 7.926 Å and c = 5.482 Å (Zhurnal Neorganicheskoi Khimii 32, 2087, 1987; COD 1539552). The relaxed volume is 1.1% larger. In the measured cell, the relaxed fractional coordinates put every atom within 0.02 Å of its measured place."], "notes_on_the_results": {"notes": ["Relaxed GdScO₃: space group Pnma, 20 atoms in the primitive cell, 12.61 Å³ per atom, 6.59 g/cm³", "Neighbours: Gd has 8 O at 2.27 to 2.86 Å [1 more O at 3.38 Å]. Sc has 6 O (2 at 2.09, 2 at 2.11 and 2 at 2.12 Å) [ScO₆ octahedron]. O1 has 2 Sc at 2.12 Å and 2 Gd at 2.27 and 2.37 Å. O2 has 2 Sc at 2.09 and 2.11 Å and 3 Gd (1 at 2.30, 1 at 2.59 and 1 at 2.86 Å). The shortest Gd–Sc distance is 3.22 Å, Gd–Gd 3.85 Å and Sc–Sc 3.98 Å.", "Formation energy: −3.821 eV per atom, from hcp Gd (space group P6_3/mmc, antiferromagnetic in optB88-vdW, unlike the real metal), hcp Sc (space group P6_3/mmc) and O₂ molecules.", "Magnetism: antiferromagnetic, with no net moment. Spins are opposed in all of the Gd–Gd pairs at 3.85 Å and in all at 4.05 Å. The spins form alternating (110) layers, 2.3 Å apart. The pairs that O bridges at over 140° are Gd–O–Gd at 5.31 Å (154°), all parallel. The moments within atomic spheres, whose radii are about 0.4 of each atom's shortest bond and so grow with it, are Gd ±6.79 μB.", "This is the lowest state found from 14 collinear starts. On the structure relaxed from parallel spins, rougher runs with fewer k-points give the states these energies in meV per Gd, by the share of Gd–Gd pairs that are opposed: this order (all at 3.85 Å, all at 4.05 Å, all at 4.12 Å and none at 5.31 Å), −2.6; half at 3.85 Å, half at 4.05 Å, half at 4.12 Å and half at 5.31 Å, −2.5; all at 3.85 Å, half at 4.05 Å, all at 4.12 Å and half at 5.31 Å, −2.5; all at 3.85 Å, none at 4.05 Å, all at 4.12 Å and all at 5.31 Å, −1.7; parallel, 0. With the full k-points, and relaxed only where that promised a gain, this state lies 2.6 meV per Gd below parallel spins. This order promised next to none, so its structure is the one to which the parallel start relaxed. The list leaves out further states, from −1.6 up.", "Band gap (optB88-vdW): 3.21 eV, direct, at Γ. The conduction bands are as low at the zone-boundary point k = (0.5, 0.5, 0.5), to within 0.01 eV. Here k is in the reciprocal axes of the conventional cell."]}, "run_times": {"this_calculation": ["VASP, optB88-vdW single point, 20 runs (spin-polarised): from 1.9 min (20 atoms, 24 k-points, light settings) to 14 min (40 atoms, 12 k-points, light settings) on 32 vCPUs, summing to 2.0 h.", "The learned potential PET-OMat, finite-difference Hessian to precondition DFT's relaxation (20 atoms): 8 s on 4 vCPUs (Intel Xeon).", "VASP, optB88-vdW relaxation (20 atoms, 24 k-points, spin-polarised, 3 steps): 8.2 min on 32 vCPUs (Intel Xeon).", "VASP, optB88-vdW single point with band energies (20 atoms, 90 k-points, bands at 98 k-points, spin-polarised): 19 min on 32 vCPUs (Intel Xeon).", "Together these used 79 vCPU-hours."]}}